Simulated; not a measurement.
{"formula": "Cs2OsO2Br4", "space_group": "I4/mmm", "property": "spin–orbit splittings at the band edges", "method": {"name": "r²SCAN with spin–orbit coupling", "program": "dft", "known_error": "In our tests on 11 semiconductors with no atom heavier than tellurium, r²SCAN's split-off energies were typically 5% under the measured ones (in Carrier and Wei, arXiv:cond-mat/0403409), while its gaps are usually too narrow, and its spin splittings have had only one test against measurement (Sakano et al., arXiv:1205.3005)."}, "notes": ["The bands, and so the gap, were made self-consistent with spin–orbit coupling, with no atom moved.", "The crystal has an inversion, which with time reversal keeps every level twofold, so no band's spins are split.", "Coordinates of k are in the reciprocal axes of the conventional cell.", "The remaining notes are on the crystal's structure and ground state.", "The gap in r²SCAN+rVV10 is typically 20 to 30% too narrow, by our tests."], "structure": {"cell": {"a": 7.44, "c": 10.169}, "sites": [["Cs", "4d", 0, 0.5, 0.25], ["Os", "2a", 0, 0, 0], ["O", "4e", 0, 0, 0.1705], ["Br", "8h", 0.2433, 0.2433, 0]], "relaxed_in": "r²SCAN+rVV10", "starting_structure": "a calculated one, made by putting other elements into a structure from the Materials Project or the Crystallography Open Database and relaxing it with the learned potential PET-OMat"}, "values": {"r²SCAN_gap_without_the_coupling_eV": 1.86, "r²SCAN_gap_with_the_coupling_eV": 1.83, "valence_top_at": "zone-boundary point k = (0.5, 0.5, 0)", "conduction_bottom_at": "zone-boundary point k = (0.5, 0.5, 0)", "valence_spin_splitting_meV": 0, "valence_spin_splitting_coefficient_α_eV_Å": 0, "conduction_spin_splitting_meV": 0, "conduction_spin_splitting_coefficient_α_eV_Å": 0}, "ground_state": {"method": "r²SCAN+rVV10", "program": "dft", "energy_above_hull_meV_per_atom": 33, "magnetic_order": "none"}, "notes_on_the_results": {"notes": ["Without the coupling, the conduction edge at the zone-boundary point k = (0.5, 0.5, 0) has three levels within 226 meV. With it, the second pair of levels there lies 43 meV higher than the first, and the third 508 meV higher. The closest fit to one threefold level has a split-off energy of 460 meV, with the reverse of the coupling's sign in p orbitals. That doesn't count as a value, since the fit misses one of the levels by 45 meV.", "Without the coupling, the valence edge isn't a threefold level that lies clear of the other bands, so it gets no split-off energy."]}, "run_times": {"this_property": ["r²SCAN single point, 2 runs (9 atoms): 6 s (45 k-points) and 9 s (5×5×5 k-mesh) on 4 vCPUs (Intel Xeon).", "r²SCAN single point with band energies, 2 runs (9 atoms, 45 k-points): 6 s (bands at 4 k-points) and 16 s (bands at 38 k-points) on 4 vCPUs (Intel Xeon).", "r²SCAN+SOC single point with band energies (9 atoms, 45 k-points, with a search for the band edges over many further k-points): 9 s on 16 vCPUs (Intel Xeon).", "Together these used 4.9 vCPU-minutes."]}}